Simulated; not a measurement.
{"title": "The residual resistivity of amorphous Ti45B30N25", "composition, at.%": {"Ti": 45.0, "B": 30.0, "N": 25.0}, "series": ["The residual resistivity of amorphous Ti–B–N with Ti:B about 3:2", "The residual resistivity of amorphous Ti–B–N with about 25 at.% N"], "method": "The Kubo–Greenwood formula, summed by our own script on the levels and velocities of plane-wave PAW DFT in VASP 6.6.1, in r²SCAN, PBEsol and LDA, all on structures that PBEsol relaxed at 520 eV on 2×2×2 k-points. Each method has one self-consistent run on each cell, on 8 other inequivalent k-points, at 400 eV, with a Gaussian smearing of 0.1 eV and the PBE PAW datasets B, N and Ti_pv. The runs have no spin, and no moments were tried. A periodic cell conducts perfectly by itself, so each one's conductivity, as a mean over directions, was summed with an added scattering rate η of 0.1 to 0.5 eV (a Lorentzian's half width), and fitted to 1/(ρ + aη) + cη. The result is the cells' mean ρ, and the extrapolation is our own. The atoms are at rest, so it leaves out phonons, as well as grain boundaries, surfaces, spin–orbit coupling and localisation beyond the cell.", "structures found by": "Three glasses of 140 atoms in a cube were quenched on the learned potential PET-MAD-XS, which has no spin, with every mass set to 40 u. Each random packing was held at 4200 K for 4 ps, cooled to 1260 K at a fixed volume, in 20 ps, and then further at zero pressure. The learned potential PET-MAD relaxed its atoms, and PBEsol then relaxed those and its volume. That is a far faster quench than any real one, and a deposited film may be less dense, differently ordered, partly crystalline or of several phases.", "our tests": "We haven't tested the size of the glass's cell, or the speed of its quench.", "lab check": "This method missed its lab check on glasses. r²SCAN (or PBEsol, for one with moments) was off by a factor of 1.5 on average, where our limit for passing is 1.35, against the measured resistivities of 14 amorphous alloys of transition metals with Si, Al or N. It was too low for 12 of them, and sevenfold too low for the richest in Si. It also put two of Ti with Si in the wrong order, among three pairs that differ only in composition. All were of two elements, only one had N, and none had Cu, Ru, Rh, Ir, B, C, O or two transition metals.", "results": {"r²SCAN": {"the residual resistivity, in µΩ·cm": 235, "the same from each cell alone, µΩ·cm": [227, 234, 243], "the same from η of 0.2 to 0.6 eV, µΩ·cm": 234, "states at the Fermi level, per eV and atom": 0.4}, "PBEsol": {"the residual resistivity, in µΩ·cm": 222, "the same from each cell alone, µΩ·cm": [217, 219, 231], "the same from η of 0.2 to 0.6 eV, µΩ·cm": 222, "states at the Fermi level, per eV and atom": 0.44}, "LDA": {"the residual resistivity, in µΩ·cm": 221, "the same from each cell alone, µΩ·cm": [216, 217, 230], "the same from η of 0.2 to 0.6 eV, µΩ·cm": 221, "states at the Fermi level, per eV and atom": 0.45}}, "the methods' range, as % of their mean": 6, "each element's rough share of the states at the Fermi level within the atoms' spheres, in r²SCAN, %": {"Ti": 89, "B": 6, "N": 5}, "the relaxed cells, in PBEsol": {"density, g/cm³": 4.56, "shortest and typical distance from an atom of the first element to the nearest of the second, Å": {"N–N": [2.46, 2.67], "N–B": [1.42, 2.82], "N–Ti": [1.87, 1.98], "B–B": [1.6, 1.71], "B–Ti": [2.12, 2.24], "Ti–Ti": [2.56, 2.75]}}, "the first cell": {"vectors, Å": [[11.286, 0.0, 0.0], [0.0, 11.286, 0.0], [0.0, 0.0, 11.286]], "atoms, Å": [["B", 1.23, 9.59, 8.15], ["B", 10.74, 0.04, 11.23], ["B", 3.93, 5.32, 4.27], ["B", 10.24, 0.26, 9.61], ["B", 3.92, 1.13, 6.69], ["B", 10.47, 8.22, 0.49], ["B", 2.38, 6.88, 6.94], ["B", 1.48, 6.92, 5.4], ["B", 1.56, 5.93, 3.97], ["B", 2.34, 4.36, 4.02], ["B", 1.51, 8.56, 9.5], ["B", 4.82, 0.84, 5.25], ["B", 4.08, 10.8, 6.09], ["B", 2.53, 4.09, 9.5], ["B", 0.39, 7.2, 9.75], ["B", 1.28, 2.39, 6.16], ["B", 5.27, 9.36, 8.83], ["B", 10.11, 10.8, 1.44], ["B", 1.59, 2.97, 4.65], ["B", 11.06, 9.74, 0.56], ["B", 9.42, 10.86, 8.3], ["B", 3.88, 3.84, 3.36], ["B", 3.08, 5.81, 5.74], ["B", 2.35, 1.54, 7.22], ["B", 6.02, 3.46, 10.22], ["B", 8.61, 10.91, 2.1], ["B", 2.95, 9.4, 1.71], ["B", 10.33, 5.61, 2.13], ["B", 7.32, 2.42, 10.38], ["B", 10.86, 6.98, 1.43], ["B", 4.22, 3.67, 1.72], ["B", 3.63, 6.93, 0.27], ["B", 4.86, 6.88, 10.33], ["B", 3.69, 7.89, 1.68], ["B", 4.67, 9.36, 1.61], ["B", 0.11, 11.14, 4.46], ["B", 0.71, 6.28, 2.48], ["B", 2.42, 8.31, 8.03], ["B", 6.17, 0.27, 4.15], ["B", 0.82, 9.68, 4.26], ["B", 0.54, 8.27, 5.04], ["B", 2.05, 1.33, 8.99], ["N", 10.7, 5.45, 7.2], ["N", 3.1, 0.64, 2.95], ["N", 1.18, 3.86, 10.06], ["N", 0.79, 3.08, 1.24], ["N", 10.16, 4.52, 10.8], ["N", 5.34, 1.2, 1.13], ["N", 9.27, 7.61, 6.49], ["N", 7.77, 5.88, 9.55], ["N", 7.94, 4.31, 7.51], ["N", 6.05, 10.07, 3.84], ["N", 2.36, 10.03, 0.51], ["N", 5.15, 10.72, 9.31], ["N", 10.22, 2.97, 8.55], ["N", 5.78, 7.45, 5.8], ["N", 9.78, 2.82, 2.88], ["N", 7.72, 7.31, 0.42], ["N", 0.57, 0.93, 3.52], ["N", 10.35, 7.15, 9.08], ["N", 10.47, 4.44, 4.9], ["N", 8.0, 9.88, 5.77], ["N", 7.55, 4.59, 1.92], ["N", 8.66, 2.49, 5.19], ["N", 6.56, 7.05, 3.01], ["N", 3.52, 8.64, 4.53], ["N", 6.36, 8.95, 7.97], ["N", 4.58, 6.05, 9.12], ["N", 2.51, 5.94, 0.19], ["N", 7.3, 1.5, 7.19], ["N", 5.06, 3.86, 7.09], ["N", 7.3, 1.0, 10.09], ["N", 7.05, 4.95, 4.91], ["N", 3.11, 0.95, 10.02], ["N", 8.46, 8.95, 9.68], ["N", 9.11, 8.02, 3.84], ["N", 10.5, 0.13, 5.6], ["Ti", 7.58, 6.97, 4.84], ["Ti", 3.92, 9.05, 10.65], ["Ti", 6.02, 9.45, 5.81], ["Ti", 6.96, 7.66, 9.68], ["Ti", 1.25, 10.72, 2.23], ["Ti", 6.44, 2.88, 1.17], ["Ti", 10.89, 1.6, 1.87], ["Ti", 0.91, 4.79, 6.0], ["Ti", 9.98, 9.32, 5.46], ["Ti", 9.24, 3.83, 1.17], ["Ti", 10.68, 2.19, 4.69], ["Ti", 2.19, 2.38, 2.66], ["Ti", 10.55, 8.93, 2.7], ["Ti", 8.7, 4.26, 3.92], ["Ti", 8.31, 9.02, 7.58], ["Ti", 1.47, 8.06, 0.51], ["Ti", 3.63, 3.23, 5.63], ["Ti", 3.59, 0.25, 1.05], ["Ti", 3.28, 10.82, 8.24], ["Ti", 8.62, 4.01, 9.58], ["Ti", 2.32, 0.74, 4.91], ["Ti", 10.94, 2.37, 10.38], ["Ti", 2.32, 9.17, 5.98], ["Ti", 0.2, 0.23, 7.48], ["Ti", 10.51, 6.51, 4.37], ["Ti", 11.21, 5.15, 9.09], ["Ti", 4.09, 10.33, 3.73], ["Ti", 5.83, 0.38, 7.5], ["Ti", 5.43, 5.52, 5.86], ["Ti", 5.93, 4.93, 3.11], ["Ti", 8.1, 1.56, 3.29], ["Ti", 10.5, 9.18, 9.64], ["Ti", 8.88, 6.17, 7.78], ["Ti", 6.97, 3.16, 6.16], ["Ti", 8.38, 6.74, 2.23], ["Ti", 9.42, 6.47, 10.78], ["Ti", 2.29, 2.54, 11.11], ["Ti", 8.51, 9.19, 0.45], ["Ti", 4.85, 1.78, 3.11], ["Ti", 6.33, 10.89, 1.84], ["Ti", 8.62, 1.52, 8.63], ["Ti", 0.65, 5.01, 0.46], ["Ti", 8.56, 0.53, 5.95], ["Ti", 1.04, 3.04, 8.18], ["Ti", 6.2, 4.82, 8.49], ["Ti", 5.27, 1.15, 10.41], ["Ti", 4.05, 2.54, 8.56], ["Ti", 6.93, 5.37, 0.09], ["Ti", 4.84, 7.41, 3.87], ["Ti", 0.25, 4.16, 3.12], ["Ti", 5.85, 7.54, 1.15], ["Ti", 4.69, 7.58, 7.69], ["Ti", 7.16, 10.45, 9.72], ["Ti", 4.26, 4.68, 10.86], ["Ti", 3.0, 5.63, 2.15], ["Ti", 3.48, 4.97, 7.79], ["Ti", 2.54, 6.59, 9.55], ["Ti", 8.69, 0.96, 0.28], ["Ti", 0.03, 7.43, 7.21], ["Ti", 2.04, 8.09, 3.36], ["Ti", 7.93, 9.7, 3.78], ["Ti", 9.7, 3.73, 6.79], ["Ti", 1.39, 10.85, 10.31]]}, "notes_on_the_results": {"doubts": ["Up to 24 of a cell's light atoms ended within 1.6 Å of another, and so are bonded to each other."]}, "run_times": ["melting and quenching, on the learned potential PET-MAD-XS, 3 runs (140 atoms): 1,551 to 1,568 s each on 4 vCPUs (AMD EPYC).", "relaxations with the learned potential PET-MAD, and not DFT, 3 runs (140 atoms): 26 to 37 s each on 4 vCPUs (AMD EPYC).", "PBEsol relaxation, in VASP, 6 runs (140 atoms): 270 to 2,827 s each on 32 vCPUs (AMD EPYC).", "r²SCAN single point with optical matrix elements, in VASP, 3 runs (140 atoms): 617 to 758 s each on 32 vCPUs (AMD EPYC, Intel Xeon).", "PBEsol single point with optical matrix elements, in VASP, 3 runs (140 atoms): 515 to 773 s each on 32 vCPUs (AMD EPYC, Intel Xeon).", "LDA single point with optical matrix elements, in VASP, 3 runs (140 atoms): 627 to 893 s each on 32 vCPUs (AMD EPYC, Intel Xeon)."]}